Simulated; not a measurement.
{"formula": "Ba8MgAu2", "space_group": "C2/m", "property": "plasma frequency and Fermi velocity", "method": {"name": "r²SCAN", "program": "The DFT code and BoltzTraP2 26.3.1", "known_error": "In our tests on 28 metals, its plasma frequencies missed the measured ones by 13% in the median and were mostly too high, most of all in the magnets Fe and FeSn, at 1.7 and 2.6 times the measured."}, "notes": ["BoltzTraP2 interpolated the bands from 2419 irreducible k-points. The sums over the Fermi surface are at 300 K, without spin–orbit coupling. The plasma frequency is Drude's, unscreened. All electrons are taken to have one mean free path λ, which isn't calculated. Correlations that make electrons heavier are left out."], "structure": {"cell": {"a": 10.885, "b": 14.997, "c": 6.486, "beta": 103.17}, "sites": [["Ba", "4g", 0, 0.2558, 0], ["Ba", "4i", 0.3693, 0, 0.2175], ["Ba", "8j", 0.1883, 0.1364, 0.6005], ["Mg", "2a", 0, 0, 0], ["Au", "4h", 0, 0.3179, 0.5]], "relaxed_in": "r²SCAN", "starting_structure": "a calculated one from the Alexandria database"}, "values": {"plasma_frequency_eV": 1.68, "rms_fermi_velocity_1e5_m_per_s": 2.23, "resistivity_times_mean_free_path_1e-16_ohm_m2": 41.7, "lowest_plasma_frequency_eV": 1.64, "highest_plasma_frequency_eV": 1.75, "resistivity_times_mean_free_path_along_best_axis_1e-16_ohm_m2": 38.9, "resistivity_times_mean_free_path_along_worst_axis_1e-16_ohm_m2": 43.9}, "ground_state": {"method": "r²SCAN", "program": "dft", "energy_above_hull_meV_per_atom": 66, "magnetic_order": "none"}, "notes_on_the_results": {"notes": ["The plasma frequency is 1.75 eV at 5° from the normal to the bc plane and 1.64 across that direction, with a root mean square of 1.68. On their own k-mesh, these sums have 1.02 states per eV and atom at the Fermi level.", "The resistivity times λ is 38.9 × 10⁻¹⁶ Ω m² at 11° from a, 42.6 along b and 43.9 at 11° from the normal to the ab plane, with a harmonic mean of 41.7."]}, "run_times": {"this_property": ["r²SCAN single point with band energies, 10 runs (11 atoms, 96 k-points): from 11 s (bands at 54 k-points) to 84 s (bands at 1,210 k-points) on 16 vCPUs (AMD EPYC), summing to 6.8 min.", "BoltzTraP2, band interpolation and Boltzmann transport, 5 runs (11 atoms, 8 bands): from 3 s (54 irreducible k-points) to 32 s (2,419 irreducible k-points) on 4 vCPUs (AMD EPYC), summing to 47 s.", "Together these used 1.9 vCPU-hours."]}}